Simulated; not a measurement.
{"formula": "ZrGe2O6", "space_group": "P-31m", "property": "elastic stiffness", "method": {"name": "r²SCAN, from the stresses under strains of about 1% with the atoms relaxed, at 0 K", "program": "dft", "known_error": "In our tests of r²SCAN on semiconductors and insulators without moments, the bulk modulus was typically 6% from the measured one (167 crystals), and the shear modulus 4%, mostly too high (57)."}, "notes": ["The constants are the independent ones, in Voigt's notation, with x along a and y in the plane of a and b.", "The first three moduli are a polycrystal's, as Hill's means of Reuss's and Voigt's bounds, and they give the sound speeds and the Debye temperature. The hydrostatic bulk modulus is a single crystal's, in the limit of zero pressure. The minimum conductivity is Cahill's estimate of what vibrations alone would carry in the same solid fully disordered, at high temperature, and isn't the crystal's.", "An elastically stable crystal can still have unstable vibrations.", "The remaining notes are on the crystal's structure and ground state.", "The gap in r²SCAN is typically 20 to 30% too narrow, by our tests."], "structure": {"cell": {"a": 4.871, "c": 4.579}, "sites": [["Zr", "1a", 0, 0, 0], ["Ge", "2d", "1/3", "2/3", 0.5], ["O", "6k", 0.3528, 0, 0.2736]], "relaxed_in": "r²SCAN", "starting_structure": "a calculated one, made by putting other elements into a structure from the Materials Project or the Crystallography Open Database and relaxing it with the learned potential PET-OMat"}, "values": {"bulk_modulus_GPa": 236, "shear_modulus_GPa": 126, "young_modulus_GPa": 321, "poisson_ratio": 0.27, "elastically_stable": true, "elastic_constants_GPa": {"C11": 425, "C12": 171, "C13": 157, "C33": 328, "C44": 149, "C15": 38.3}, "density_g_per_cm3": 5.87, "hydrostatic_bulk_modulus_GPa": 234, "bulk_modulus_bounds_GPa": [234, 238], "shear_modulus_bounds_GPa": [121, 131], "universal_anisotropy_index": 0.45, "bulk_over_shear_modulus": 1.88, "young_moduli_along_x_y_z_GPa": [307, 307, 245], "linear_compressibilities_along_x_y_z_per_TPa": [1.17, 1.17, 1.93], "longitudinal_sound_speed_km_per_s": 8.3, "transverse_sound_speed_km_per_s": 4.63, "mean_sound_speed_km_per_s": 5.16, "debye_temperature_K": 702, "minimum_lattice_thermal_conductivity_W_per_m_K": 2.0}, "ground_state": {"method": "r²SCAN", "program": "dft", "energy_above_hull_meV_per_atom": 35, "magnetic_order": "none"}, "run_times": {"this_property": ["r²SCAN relaxation in a fixed cell for the elastic constants, 4 runs (9 atoms, 252 k-points, 4 steps): 13 to 38 s each on 4 vCPUs, summing to 89 s."]}}